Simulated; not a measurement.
{"step": "CH3I* → CH3* + I*", "face": "Al₃Ti(110)", "about": "Part of a network of reactions for the thermal atomic layer deposition of Al3Ti on itself. The slab was cut from the crystal at rev-vdW-DF2's lattice (a = 3.833, c = 8.610 Å), and is 8.1 Å thick, with its lowest 57% of atoms held and Al outermost. In rev-vdW-DF2 it had the lowest surface energy of 23 endings of 9 low-index faces that aren't polar, each in its smallest cell, at chemical potentials midway between those of the film's equilibria with its two neighbouring solids. In rev-vdW-DF2's tests of this slab with Cl, CO and an adatom, a finer k-mesh than the energies' moved an energy of adsorption by up to 0.03 eV (1.9%), a wider cell (where the site was the same) by 0.007 eV (0.5%), and more held layers by 0.07 eV (4.5%), where the percentages are of those energies' mean size.", "method": "Plane-wave PAW DFT in our DFT code. rev-vdW-DF2 made the structures and vibrations, from starts that learned potentials proposed, and r²SCAN+rVV10, optB88-vdW and RPBE are single points on those structures. optB88-vdW is close kin to rev-vdW-DF2, so their agreement shows little, and RPBE has no dispersion, so it binds large fragments too weakly. A star marks what is adsorbed. Each fragment is alone in its cell on a clean face, where a film that grows is crowded and rough. Energies are electronic, with no zero-point energy unless they say so. The slab is Al66Ti18, with its lowest 48 atoms held, in a cell of 1.40 nm² by 25 Å, with a dipole correction. Its k-mesh is 2×2 shifted for structures and 3×3 shifted for energies, which are extrapolated from a Gaussian smearing of 0.2 eV. Each energy had a search for lower electronic states. rev-vdW-DF2's also tested for a magnet, and the other methods have spin only where it found one. Wavenumbers are with the slab held still, so by the reduced mass the stretch of a bond to one of its atoms is too low, by up to about half where that atom is much the lighter. Reactants and products are each at their lowest found, and apart, from runs that aren't among those timed here. Free molecules and solids were relaxed in rev-vdW-DF2 too, in cells and meshes of their own, and each method has one cutoff for them and the slab. Atoms count as bonded within 1.22 times the sum of their covalent radii plus 0.1 Å, and hollows of different stacking aren't told apart.", "search": "The learned potential PET-MAD began 18 scans and 40 guesses with the bonds half made, and refined the lowest, which it also tried at 24 other places. Another learned potential climbed from 32 copies of the lowest tops. DFT tried 2 of the lowest paths, and a lower one may exist. Moves between sites and conformers are taken to be faster than the step. One calculator jumped between all these structures, which is the likely cause of any warning on its trajectory's energy.", "known_errors": ["Against 15 barriers of small molecules on Ru, Rh, Ir and NiAl, derived from measurements (three are those of functionals that match molecular beams, one of them RPBE), the mean absolute error was 0.41 eV (46% of the mean size) in rev-vdW-DF2, 0.50 (55%) in r²SCAN+rVV10, 0.35 (39%) in optB88-vdW and 0.16 (18%) in RPBE. On average rev-vdW-DF2 put the 7 from the gas 0.56 eV (77%) too low, the 5 splittings on the surface 0.29 eV (31%) too low and the 3 recombinations 0.28 eV (22%) too high. In rev-vdW-DF2, 29 differences between them of over 0.2 eV (0.87 on average) were 58% off, and 86% had the right sign. So rev-vdW-DF2 missed our pass mark (0.2 eV and 25%, with differences under 50% off and 85% right in sign). RPBE met it. Trends between faces are barely tested. No measured case had a halogen, a precursor or a large ligand, or was on Mo or a silicide.", "A random 162 steps were searched again on PET-MAD alone, about three times as hard and from another seed. In rev-vdW-DF2 its top was over 0.1 eV lower (about 14% of a typical barrier) in 24, and that much higher in 11. Only 10 of the lower ones were converged saddles that lead to the products, and those were at most 0.5 eV lower.", "As a test of the program alone, VASP made r²SCAN+rVV10 single points on the same structures for 1099 steps of smaller fragments without spin. Its barriers differed from our DFT code's by a mean 0.004 eV (0.6% of their mean size), and by at most 0.03."], "outcome": "The top is a saddle that was converged on DFT's forces, with a negative curvature along its mode. DFT relaxations from its two sides gave the structures before and after it. Those could stop at 0.05 eV/Å, so either may be a shelf and no true minimum.", "top_above_the_reactants_eV": {"rev-vdW-DF2": 0.53, "r²SCAN+rVV10": 0.62, "optB88-vdW": 0.51, "RPBE": 0.69, "range": "0.18 eV, 31% of their mean size (0.11 eV without RPBE)"}, "top_above_the_free_molecule_eV": {"rev-vdW-DF2": 0.09, "r²SCAN+rVV10": 0.17, "optB88-vdW": 0.04, "RPBE": 0.68, "range": "0.64 eV, 261% of their mean size (0.13 eV without RPBE)", "signs": "agree"}, "reaction_energy_eV": {"rev-vdW-DF2": -1.28, "r²SCAN+rVV10": -1.35, "optB88-vdW": -1.34, "RPBE": -1.23, "range": "0.12 eV, 9% of their mean size (0.07 eV without RPBE)", "signs": "agree"}, "rates": {"about": "By transition-state theory, at kT/h over the highest in free energy of the top and the two sides, with no tunnelling, diffusion or count of equivalent paths. Where two fragments meet, a constant is per site, and is to be multiplied by both coverages. The adsorbate's atoms vibrate harmonically on a rigid slab, with imaginary modes and those under 50 cm⁻¹ raised to that, which understates the entropy of what is loosely bound.", "°C": [200, 300, 400], "forward": {"rev-vdW-DF2_zero_point_change_to_the_top_eV": -0.05, "rev-vdW-DF2_prefactor_over_the_top_at_300_°C_per_s": "1.7e+12", "log10_rate_constant_per_s": {"rev-vdW-DF2": [7.1, 8.0, 8.7], "r²SCAN+rVV10": [6.1, 7.2, 8.0], "optB88-vdW": [7.3, 8.2, 8.8], "RPBE": [5.4, 6.6, 7.5], "range": [1.9, 1.6, 1.3], "range_without_RPBE": [1.2, 1.0, 0.8]}}, "backward": {"rev-vdW-DF2_zero_point_change_to_the_top_eV": 0.0, "rev-vdW-DF2_prefactor_over_the_top_at_300_°C_per_s": "2.0e+12", "log10_rate_constant_per_s": {"rev-vdW-DF2": [-7.0, -3.6, -1.2], "r²SCAN+rVV10": [-8.6, -5.0, -2.4], "optB88-vdW": [-7.4, -4.0, -1.5], "RPBE": [-8.1, -4.6, -2.0], "range": [1.6, 1.4, 1.2], "range_without_RPBE": [1.6, 1.4, 1.2]}}, "from_the_gas": {"about": "Of an ideal gas that is trapped at every collision, and then either leaves or takes this step, on 15 sites a nm².", "collisions_per_site_and_s_at_10_Pa": [6800.0, 6200.0, 5700.0], "log10_chance_per_collision": {"rev-vdW-DF2": [-3.6, -3.3, -3.1], "r²SCAN+rVV10": [-4.5, -4.0, -3.6], "optB88-vdW": [-3.1, -2.9, -2.7], "RPBE": [-9.9, -8.5, -7.5], "range": [6.8, 5.6, 4.8], "range_without_RPBE": [1.4, 1.1, 0.9]}}}, "in_rev-vdW-DF2": {"apart": {"CH3I*": "I to 1 Al", "CH3*": "C to 1 Al", "I*": "I to 2 Al"}, "along_the_path": {"before": {"eV_against_the_top_on_the_structures_mesh": -0.51, "parting_C1–I5_Å": 2.17, "bonded": "I to 1 Al"}, "top": {"eV_against_the_top_on_the_structures_mesh": 0.0, "parting_C1–I5_Å": 2.62, "bonded": "I to 1 Al"}, "after": {"eV_against_the_top_on_the_structures_mesh": -1.86, "parting_C1–I5_Å": 4.4, "bonded": "C to 1 Al; I to 2 Al"}}, "at_the_top": {"bonds_to_the_slab_Å": {"I5–Al(s)": [2.82]}, "own_bonds_Å": {"C1–H2": 1.09, "C1–H3": 1.08, "C1–H4": 1.09, "C1–I5": 2.62}, "bader_charge_e": -0.43, "bader_charges_e": {"C1": -0.2, "H2": 0.05, "H3": 0.05, "H4": 0.06, "I5": -0.39}, "work_function_eV": {"clean": 4.3, "with_it": 4.34}, "largest_move_of_a_slab_atom_Å": 0.14, "wavenumbers_cm-1": "336i 18 38 61 83 151 195 673 773 806 1321 1349 2988 3170 3204", "structure_Å": "C1 0.00 0.00 2.24; H2 -1.03 0.07 1.91; H3 0.75 -0.40 1.57; H4 0.33 0.58 3.10; I5 -0.46 -2.48 2.93; Al(s) -0.54 -2.64 0.12"}}, "notes": ["No barrier was sought between the gas and its adsorbed state."], "run_times": ["a search for a fragment's poses with the learned potential PET-MAD (89 atoms): 137 s on 16 vCPUs (Intel Xeon).", "a search for a step's saddles with the learned potential PET-MAD (89 atoms): 1,386 s on 16 vCPUs (Intel Xeon).", "rev-vdW-DF2 search for a saddle and its ends in our DFT code, with the learned potential PET-MAD choosing the steps, 2 runs (89 atoms): 162 to 431 s each on 16 vCPUs (AMD EPYC, Intel Xeon).", "rev-vdW-DF2 relaxation of a slab in our DFT code (84 atoms): 22 s on 16 vCPUs (AMD EPYC).", "rev-vdW-DF2 single point on a slab in our DFT code, with a search for lower electronic states, 3 runs (84 to 89 atoms): 16 to 228 s each on 16 vCPUs (AMD EPYC).", "r²SCAN+rVV10 single point on a slab in our DFT code, with a search for lower electronic states, 2 runs (84 to 89 atoms): 87 to 301 s each on 16 vCPUs (AMD EPYC, Intel Xeon).", "optB88-vdW single point on a slab in our DFT code, with a search for lower electronic states, 2 runs (84 to 89 atoms): 23 to 104 s each on 16 vCPUs (AMD EPYC, Intel Xeon).", "RPBE single point on a slab in our DFT code, with a search for lower electronic states, 2 runs (84 to 89 atoms): 21 to 49 s each on 16 vCPUs (AMD EPYC, Intel Xeon).", "searches for saddles and their ends with a learned potential, and not DFT (89 atoms): 29 s on one shared H100.", "rev-vdW-DF2 force constants of an adsorbate by finite differences in our DFT code (89 atoms): 381 s on 16 vCPUs (AMD EPYC)."]}